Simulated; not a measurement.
{"formula": "SrCuScSeS2", "space_group": "Cmcm", "property": "refractive index and optical absorption", "method": {"name": "r²SCAN by independent particles, moved to HSE06's gap, without excitons, local fields, phonons or spin–orbit coupling", "program": "dft", "known_error": "In our tests on 54 crystals with direct gaps over 1.2 eV, it missed the refractive index measured below the gap by 3% on average, while Abbe numbers were about a quarter too high, and absorption near the edge was often only half the measured."}, "notes": ["The onsets share the error of HSE06's gap. In our tests on 80 compounds of Cu or Ag, HSE06 missed the measured gap by 0.35 eV on average, and was usually too narrow.", "Coordinates of k are in the reciprocal axes of the conventional cell.", "The remaining notes are on the crystal's structure and ground state.", "r²SCAN puts Cu's and Ag's filled d levels too high, so such a compound's gap is typically 0.6 to 1.1 eV too narrow, and can close."], "caution": "Some of these results are doubtful; see the notes after them.", "structure": {"cell": {"a": 3.869, "b": 13.177, "c": 10.028}, "sites": [["Sr", "4c", 0, 0.2385, 0.25], ["Cu", "4c", 0, 0.5299, 0.25], ["Sc", "4a", 0, 0, 0], ["Se", "4c", 0, 0.9184, 0.25], ["S", "8f", 0, 0.3725, 0.562]], "relaxed_in": "r²SCAN", "starting_structure": "a calculated one from the Open Quantum Materials Database"}, "values": {"refractive_index_at_long_wavelengths": 2.58, "electronic_permittivity": 6.64, "refractive_index_at_589_nm": 2.82, "refractive_index_at_589_nm_by_polarisation": {"along a": 2.84, "along b": 2.68, "along c": 2.95}, "birefringence_at_long_wavelengths": 0.183, "birefringence_at_589_nm": 0.272, "abbe_number": null, "onset_of_direct_absorption_at_1_per_μm_eV": 2.43, "onset_above_band_gap_eV": 0.71, "onset_of_direct_absorption_at_10_per_μm_eV": 3.0, "direct_absorption_at_589_nm_per_μm": 0.85, "efficiency_of_an_ideal_solar_cell_0.5_μm_thick_by_direct_absorption_percent": 14.7}, "ground_state": {"method": "r²SCAN", "program": "dft", "energy_above_hull_meV_per_atom": 24, "magnetic_order": "none"}, "notes_on_the_results": {"notes": ["Every transition is moved up by 0.70 eV, which makes the least direct gap 1.87 eV, as in HSE06. The band gap in HSE06 is 1.72 eV, and without phonons nothing is absorbed between the two.", "The transition across r²SCAN's least direct gap, at the zone-boundary point k = (0, 1, 0), is weak: its Kane energy 2|p|²/m is 0.01 eV, as a mean over polarisations (0.04 along a, 0.00 along b and 0.00 along c). The first transition at that point whose mean Kane energy is 1 eV or more lies 1.32 eV higher.", "Direct absorption that is under 1 per μm, but can still matter in a thick piece, begins at the least direct gap of 1.87 eV.", "Some polarisation reaches 1 per μm at 1.96 eV, and at 2.82 eV all of them do, a spread of 0.86 eV. By axis, it is first reached at 1.96 eV along a, 2.44 eV along b and 2.82 eV along c.", "Up to 9 eV, the mean ε₂, smoothed, has peaks of 9.2 at 3.7 eV, 8.1 at 5.7 eV, 7.9 at 6.7 eV and 6.9 at 8.1 eV.", "Light of 589 nm lies above the direct gap, so the index there is the real part of a complex one, which we haven't tested and which can change fast with the wavelength. The mean index rises by 0.2314 from 656 to 486 nm, for an Abbe number of 7.9, which doesn't count, since the crystal absorbs at or near those wavelengths.", "Sunlight (AM1.5G) offers 21.9 mA/cm² above the band gap of 1.72 eV, of which a film 500 nm thick on a mirror, with no reflection at its front, absorbs 11.3 by direct transitions. With only the radiative loss of a perfect absorber with that gap, a film's efficiency would be 14.7%."]}, "run_times": {"this_property": ["HSE06 single point with band energies (12 atoms, 81 k-points, bands at 3 k-points): 36 s on 16 vCPUs (AMD EPYC).", "r²SCAN single point with independent-particle optics, 2 runs (12 atoms, 80 k-points): 23 s (1 k-point for the optics, 38 empty bands) and 7.0 min (69 empty bands) on 4 vCPUs (AMD EPYC).", "Together these used 39 vCPU-minutes."]}}